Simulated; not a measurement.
{"formula": "KCoCrF6", "space_group": "P-1", "property": "refractive index and optical absorption", "method": {"name": "r²SCAN+U by independent particles, moved to HSE06's gap, without excitons, local fields, phonons or spin–orbit coupling", "program": "dft", "known_error": "We have no test on magnets, and in our tests on 54 other crystals with direct gaps over 1.2 eV, it missed the refractive index measured below the gap by 3% on average."}, "notes": ["In a magnet one shift for all transitions is crude, and those within an ion's own shell, which colour many such crystals, are missing.", "The onsets share the error of HSE06's gap. In our tests on 44 magnetic insulators of 3d metals, HSE06 missed the measured gap, mostly an edge of absorption, by 0.7 eV on average, and was usually too wide.", "The remaining notes are on the crystal's structure and ground state.", "The crystal's structure is within 0.1 Å of space group C2/m.", "In our tests on five chlorides and bromides, the gap in r²SCAN with a U was up to 1.5 eV too narrow. We have tested no fluoride, whose gap may be several eV too narrow.", "r²SCAN+U can choose the wrong magnetic order, or give one to a crystal that really has none.", "With a U, an order of the d orbitals can distort a crystal far more than it really does."], "caution": "The crystal's structure or ground state is in some doubt; see the notes after the results.", "structure": {"cell": {"a": 7.246, "b": 7.272, "c": 7.272, "alpha": 60.24, "beta": 60.87, "gamma": 60.93}, "sites": [["K", "2i", 0.3488, 0.3305, 0.3335], ["Co", "1a", 0, 0, 0], ["Co", "1d", 0.5, 0, 0], ["Cr", "1b", 0, 0, 0.5], ["Cr", "1c", 0, 0.5, 0], ["F", "2i", 0.0503, 0.096, 0.6664], ["F", "2i", 0.0539, 0.6654, 0.0942], ["F", "2i", 0.0731, 0.6921, 0.692], ["F", "2i", 0.3082, 0.3304, 0.9456], ["F", "2i", 0.3087, 0.9472, 0.3317], ["F", "2i", 0.3264, 0.9229, 0.9188]], "relaxed_in": "r²SCAN+U (U = 2.3 eV on Co and 1 eV on Cr)", "starting_structure": "a calculated one from the Alexandria database"}, "values": {"refractive_index_at_long_wavelengths": 1.47, "electronic_permittivity": 2.16, "refractive_index_at_589_nm": 1.48, "refractive_index_at_589_nm_by_polarisation": {"at 60° from c": 1.47, "at 50° from c": 1.49, "at 8° from a": 1.49}, "birefringence_at_long_wavelengths": 0.024, "birefringence_at_589_nm": 0.025, "abbe_number": 51, "onset_of_direct_absorption_at_1_per_μm_eV": 4.43, "onset_above_band_gap_eV": 0.28, "onset_of_direct_absorption_at_10_per_μm_eV": 6.15, "direct_absorption_at_589_nm_per_μm": 0, "efficiency_of_an_ideal_solar_cell_0.5_μm_thick_by_direct_absorption_percent": 0.0}, "ground_state": {"method": "r²SCAN+U", "program": "dft", "energy_above_hull_meV_per_atom": 24, "magnetic_order": "ferrimagnetic", "kind_of_order_is_decided_in_this_method": false}, "notes_on_the_results": {"notes": ["Every transition is moved up by 1.13 eV, which makes the least direct gap 4.16 eV, as in HSE06. That is also its band gap, to within 0.02 eV.", "The transition across r²SCAN+U's least direct gap, at Γ, is forbidden or nearly so: its Kane energy 2|p|²/m is under 0.01 eV. No transition at that point up to 3.0 eV higher has a mean Kane energy of 1 eV.", "Some polarisation reaches 1 per μm at 4.41 eV, and at 4.81 eV all of them do, a spread of 0.40 eV. The first polarisation lies at 54° from c and the last at 38° from a, 80° apart. In between, the strongest absorption falls back to 1.0 per μm, at 4.68 eV.", "Up to 11 eV, the mean ε₂, smoothed by 0.1 eV, has peaks of 0.50 at 6.2 eV and 2.1 at 9.9 eV.", "The remaining notes are on the crystal's structure and ground state.", "The crystal's relaxation moved far from the starting structure.", "The crystal's relaxation began in space group Imma with 18 atoms in the primitive cell, and didn't keep that symmetry.", "The magnetic order is undecided, since the lowest states are too close to rank with confidence. Its opposed Co and Cr moments are equal, as in an antiferromagnet, and it counts as ferrimagnetic only because no symmetry relates their sites.", "In rougher runs, whose k-points may differ, another magnetic order lies only 0.5 meV per Co or Cr atom above the one that is given, and has a gap in r²SCAN+U that is about 0.4 eV narrower."]}, "run_times": {"this_property": ["HSE06 single point with band energies (18 atoms, 3×3×3 k-mesh, bands at 7 k-points, spin-polarised): 2.2 min on 16 vCPUs (Intel Xeon).", "r²SCAN+U single point with independent-particle optics (18 atoms, 144 k-points, 72-point k-mesh for the optics, 160 bands, k·p interpolation between the k-points, spin-polarised): 2.5 min on 16 vCPUs (Intel Xeon).", "r²SCAN+U single point with independent-particle optics (18 atoms, 144 k-points, 1 k-point for the optics, 50 empty bands, spin-polarised): 2.6 min on 16 vCPUs (Intel Xeon).", "Together these used 2.0 vCPU-hours."]}}